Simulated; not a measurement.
{"formula": "La2Hf2O7", "space_group": "Fd-3m", "property": "the optical frequencies, with the atoms that move in each", "method": {"name": "lattice dynamics at Γ, starting from the crystal as relaxed in rVV10", "program": "VASP 6.6.1", "run_in": "rVV10", "as_run": ["VASP calculated the vibrations at Γ from displacements in rVV10, for the relaxed crystal."], "in_general": "The harmonic frequencies at the zone centre of the primitive cell are calculated in the ground state's own method and magnetic order, for a metal or an insulator. They leave out the longitudinal shift, anharmonicity and the rest of the zone, so they can't show that a crystal is stable. Against 15 or more crystals' measurements, r²SCAN's and HSE06's highest frequency was typically 2 or 3% off, more if soft. Our DFT code gives the force constants, or VASP the forces on displaced atoms, from which our own scripts take them. The scripts impose the crystal's symmetry and the acoustic sum rule, and find the modes."}, "notes": ["VASP calculated the vibrations at Γ from displacements in rVV10, for the relaxed crystal."], "structure": {"origin_choice": 2, "cell": {"a": 10.875}, "sites": [["La", "16c", 0, 0, 0], ["Hf", "16d", 0.5, 0.5, 0.5], ["O", "8a", 0.125, 0.125, 0.125], ["O", "48f", 0.4195, 0.125, 0.125]], "relaxed_in": "rVV10", "starting_structure": "a calculated one from the Materials Project"}, "values": {"lowest_optical_vibration_at_Γ_in_cm⁻¹": 56, "highest_vibration_at_Γ_without_the_longitudinal_shift_in_cm⁻¹": 735}, "notes_on_the_results": {"notes": ["Optical vibrations at Γ in cm⁻¹, each with the element that has the largest share of its kinetic energy: 56 (×3, 97% La), 85 (×3, 50% Hf), 88 (×2, 59% La), 103 (×3, 94% Hf), 133 (×3, 84% La), 133 (×2, 43% O), 164 (×3, 58% Hf), 201 (95% Hf), 231 (×3, 98% O), 236 (×3, 100% O), 255 (86% La), 270 (×3, 98% O), 285 (×3, 56% O), 291 (×3, 100% O), 307 (×2, 100% O), 311 (×2, 51% O), 350 (88% O), 354 (×3, 92% O), 379 (×3, 100% O), 473 (100% O), 488 (×3, 96% O), 495 (×3, 100% O), 556 (×3, 99% O), 565 (×3, 100% O), 735 (×3, 100% O). In a polar crystal these are the transverse frequencies.", "Each element's frequency in cm⁻¹, if one of its atoms moved in every primitive cell, all in step, with the other atoms held, as a root mean square over sites and directions: La 143, Hf 170 and O 417. The root mean square of all the frequencies at Γ, with the three acoustic ones as zero, is 346 cm⁻¹."]}, "run_times": {"this_calculation": ["VASP, rVV10 forces in one displaced cell for Γ phonons, 6 runs (22 atoms, 3×3×3 k-mesh): 4.2 to 5.6 min each on 16 vCPUs (AMD EPYC), summing to 29 min."]}}